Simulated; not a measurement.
{"formula": "MgPdGa4", "space_group": "Cmcm", "property": "optical response and colour of a metal", "method": {"name": "r²SCAN", "program": "dft", "known_error": "In our tests on 21 metals, its reflectance near 633 nm missed the measured one by 4 percentage points in the median, but by 19 to 28 in copper, TiN and AuAl₂, and in an earlier test by 38 in VN."}, "notes": ["The spectrum is that of independent particles, without local fields or spin–orbit coupling. The free electrons' damping isn't calculated, but taken as 0.1 eV. The transitions between bands are smeared by 0.1 eV, and their lifetimes, which would smooth peaks and dips, are left out.", "A reflectance is a flat surface's at normal incidence, and the colour is that of its mirror reflection in daylight. They and ε are means over polarisations. The film is free-standing and has that mean ε, and the sunlight is AM1.5G. The sphere is far smaller than the wavelength, and a value for a range is a mean over photon energy. The dip is the lowest clear local minimum from 390 to 750 nm, and its place is only rough.", "The lowest plasmon is taken as the first energy at which ε₁ rises through zero with an ε₂ under 2, or under 5 if that zero is sharp. The strongest peak of energy loss can lie far higher. Over 8 eV ε₁ often grazes zero, so the plasmon can be many eV wide, and another zero could have counted. Its energy hasn't been tested against measurement."], "values": {"unscreened_plasma_energy_of_free_electrons_eV": 5.71, "least_unscreened_plasma_energy_over_polarisations_eV": 4.87, "polarisation_of_plasmon_and_onset": "along a", "lowest_plasmon_eV": 14.14, "interband_onset_eV": null, "reflectance_percent": {"450 nm": 74, "550 nm": 74, "633 nm": 72, "650 nm": 71}, "permittivity_at_633_nm": {"ε1": -14, "ε2": 37}, "dip_in_reflectance": {"wavelength_nm": 690, "reflectance_percent": 70}, "interband_ε2": {"0.5 eV": 97, "0.75 eV": 80, "1 eV": 61, "1.25 eV": 48, "1.5 eV": 39, "2 eV": 36, "3 eV": 13, "5 eV": 4.8}, "plasmonic_quality_−ε1/ε2_at_633_nm": 0.39, "colour_CIELAB": {"L*": 89, "a*": -1, "b*": -1, "C*": 1}, "sunlight_absorbed_by_an_opaque_piece_percent": 26, "daylight_through_a_10_nm_film_percent": 12, "width_of_hyperbolic_range_eV": 0.0, "absorption_of_a_small_sphere_in_water_um2_per_um3": {"400 to 700 nm": 8.8, "700 to 1350 nm": 2.8}, "mean_interband_ε2_from_800_to_2500_nm": 63}, "structure": {"cell": {"a": 3.958, "b": 14.324, "c": 7.389}, "sites": [["Mg", "4c", 0, 0.3693, 0.25], ["Pd", "4c", 0, 0.7347, 0.25], ["Ga", "4a", 0, 0, 0], ["Ga", "4c", 0, 0.5585, 0.25], ["Ga", "8f", 0, 0.1774, 0.0521]], "relaxed_in": "r²SCAN", "starting_structure": "a guess, made by putting other elements into a known structure and scaling its cell"}, "ground_state": {"method": "r²SCAN", "program": "dft", "energy_above_hull_meV_per_atom": 37, "magnetic_order": "none"}, "notes_on_the_results": {"notes": ["The free electrons' plasma energy is 5.71 eV (6.5 along a, 4.9 along b and 5.6 along c). The plasmon is given for light polarised along a, where the crystal conducts best. With the transitions between bands, the lowest plasmon lies at 14.14 eV, where that polarisation's ε₁ rises through zero and ε₂, with the free electrons' part, is 0.53.", "For light polarised along a, the ε₂ of the transitions between bands is already over 1 at 0.3 eV, the lowest energy that is looked at, so no onset is given. A clear window, in which it stays under 1 just above the plasmon, is looked for only where the plasmon lies under 5 eV.", "At 633 nm, depending on the polarisation, it reflects 71% along a, 69% along b and 75% along c, a contrast of 7 points by the unrounded values.", "The absorption of a small sphere of it in water has no strong, clear peak between 0.5 and 5 eV, but rises to 104 μm² per μm³ by 5 eV. The sphere's plasmon needs ε₁ near −3.5 and a small ε₂.", "From 1.56 eV to 1.92 eV, ε₁ is negative for one polarisation and positive for another. But to count as hyperbolic it has to be larger in size than ε₂ in both, and no such range is 0.05 eV wide. Within that stretch it comes nearest at 1.76 eV, where ε is −19 + 26i along a, 7.4 + 40i along b and −22 + 35i along c."]}, "run_times": {"this_property": ["r²SCAN single point with independent-particle optics (12 atoms, 270 k-points, 154 bands, k·p interpolation between the k-points): 3.9 min on 4 vCPUs (Intel Xeon)."]}}